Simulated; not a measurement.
{"formula": "In8As7P", "space_group": "F-43m", "property": "point defect", "of": {"defect": "interstitial H"}, "method": {"name": "DD-RSH-CAM supercell at one k-point, with the atoms held where r²SCAN+rVV10 left them after a search in PBEsol, and corrected for its size", "program": "VASP 6.6.1, with our DFT code for the band gap and the permittivities, and pydefect 0.10.1 for the correction", "known_error": "Hydrogen's levels were 0.13 eV from measured ones on average in eight semiconductors."}, "notes": ["Those differ slightly, which adds to the error of any difference between the runs, and can by itself fail a check.", "A shallow level's depth isn't the hybrid's own, since the model takes its mass and permittivity from the study in r²SCAN."], "caution": "Some of these results are doubtful; see the notes after them.", "values": {"host_band_gap_eV": 0.58, "stable_charges": [1, 0], "transition_levels": [{"charges": "+1/0", "above_valence_band_eV": 0.58, "below_conduction_band_eV": 0.0, "kind": "shallow donor"}]}, "structure": {"cell": {"a": 12.114}, "sites": [["In", "16e", 0.1251, 0.1251, 0.1251], ["In", "16e", 0.6228, 0.6228, 0.6228], ["As", "4a", 0, 0, 0], ["As", "24g", 0.5004, 0.25, 0.25], ["P", "4b", 0.5, 0.5, 0.5]], "relaxed_in": "r²SCAN+rVV10", "starting_structure": "an ordered model of a disordered alloy, made by putting other elements into a structure from the Materials Project or the Crystallography Open Database and relaxing it with the learned potential PET-OMat"}, "ground_state": {"method": "r²SCAN+rVV10", "program": "our DFT code", "energy_above_hull_meV_per_atom": 2, "magnetic_order": "none"}, "notes_on_the_results": {"notes": ["Charges from +1 to −1 were calculated, in a supercell of 64 atoms whose images lie 12.1 Å apart. There, at one mean-value k-point, away from Γ, VASP relaxed twelve defect structures with PBEsol, and then, with r²SCAN+rVV10, the best at each charge that the defect held. A relaxation stops, often at its first step in the second functional, once it is predicted to gain under 4 meV more in the first or 8 meV in the second, and that gain is counted. One that runs out of steps may have up to 50 meV left. The size correction (after Kumagai and Oba) uses a static permittivity of 14.5, from our DFT code's perturbation theory with r²SCAN. That functional gives this crystal a direct gap of only 0.26 eV, so the permittivity is a rough one, from a coarse k-mesh that avoids the points of high symmetry.", "VASP then ran DD-RSH-CAM on two of the defect's structures and on the perfect cell, with the atoms held. Those are the states that were stable in r²SCAN or might become so, and the hybrid hasn't tested any other charge. The valence-band top is the perfect cell's highest level, moved by r²SCAN's step from its k-point to the true top, and the gap of 0.6 eV is DD-RSH-CAM's by our DFT code. DD-RSH-CAM's share of exact exchange falls from 100% at short range to 8% at long range, which is the inverse of the crystal's electronic permittivity, and is half way between at 0.4 Å.", "As the Fermi level rises through the gap, the defect's charge goes from +1 to 0. (+1/0) is shallow: no deeper state of its electron was found, and a hydrogen-like model with a calculated band mass of 0.051 free-electron masses binds it by under 0.01 eV. No negative state was found to be stable in the gap.", "Counting from the valence-band top, the study from r²SCAN+rVV10's energies, in HSE06's gap of 0.5 eV, has (+1/0) shallow, under 0.01 eV from the conduction-band bottom by a hydrogen-like model.", "At a charge of +1, it has 1 P at 1.40 Å.", "In DD-RSH-CAM some of the charge is in a band at a charge of 0, so that state is left out.", "These further numbers aren't settled. A state at a charge of 0 isn't counted, since some of the charge is in a band. If it is counted, then by DD-RSH-CAM's own states, at +1 and 0, (+1/0) lies 0.89 eV inside the conduction band. The energy of so spread an electron depends on the cell. At its one k-point, the perfect crystal's lowest empty level lies 1.16 eV above the conduction-band bottom, and the electron gains up to 0.12 eV by exchange with itself.", "Only its likeliest places were calculated, so a lower one may have been missed. With so narrow a gap in r²SCAN the bands are far from parabolic, so the band mass is rough, and so is a shallow level's depth. Only the nearest neighbours are listed, so longer bonds may be left out.", "The remaining notes are on the crystal's structure and ground state.", "In r²SCAN+rVV10, a gap as narrow as this crystal's is often half the real one, or less."]}, "run_times": {"this_property": ["Our DFT code, r²SCAN DFPT permittivity and Born charges with their ground state (16 atoms, 5×5×5 k-mesh, 5×5×5 k-mesh for the density and further k-points of its own for the field's response): 91 s on 16 vCPUs (AMD EPYC).", "Our DFT code, RPA@r²SCAN dielectric matrix at one q-point with its ground state (16 atoms, 1 k-point, 1,854 empty bands, 150 eV screening cutoff): 42 s on 16 vCPUs (AMD EPYC).", "Our DFT code, DD-RSH-CAM single point (16 atoms, 4×4×4 k-mesh): 2.1 min on 16 vCPUs (AMD EPYC).", "Our DFT code, DD-RSH-CAM's screened stand-in single point with band energies (16 atoms, 4×4×4 k-mesh, bands at 2 k-points): 2.5 min on 16 vCPUs (AMD EPYC).", "Our DFT code, r²SCAN single point, 2 runs (16 atoms): 9 s (3×3×3 k-mesh) and 18 s (5×5×5 k-mesh) on 4 vCPUs (AMD EPYC).", "Our DFT code, r²SCAN single point with band energies (16 atoms, 4×4×4 k-mesh, bands at 32 k-points): 14 s on 16 vCPUs (AMD EPYC).", "Our DFT code, r²SCAN single point with band energies, 3 runs (16 atoms, 4×4×4 k-mesh): from 13 s (bands at 2 k-points) to 17 s (bands at 4 k-points) on 4 vCPUs (AMD EPYC), summing to 45 s.", "Our DFT code, HSE06 single point (16 atoms, 4×4×4 k-mesh): 1.7 min on 16 vCPUs (AMD EPYC).", "Our DFT code, HSE06 single point with band energies (16 atoms, 4×4×4 k-mesh, bands at 2 k-points): 2.8 min on 16 vCPUs (AMD EPYC).", "Our DFT code, r²SCAN DFPT permittivity and Born charges with their ground state (16 atoms, 3×3×3 k-mesh): 91 s on 16 vCPUs (AMD EPYC).", "Our DFT code, r²SCAN DFPT Γ-point phonons with their ground state (16 atoms, 3×3×3 k-mesh): 12 min on 16 vCPUs (AMD EPYC).", "pydefect, finite-size charge corrections, 13 runs: 2 to 3 s each on 4 vCPUs, summing to 29 s.", "Its runs, timed or not, include those on the perfect crystal, and the semilocal search for the defect's structures."]}}